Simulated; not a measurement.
{"title": "Selective deposition: the packing of a layer of PhCOOH [benzoic acid] on bare Mo(110)", "series": [{"series": "Selective deposition: a layer of PhCOOH [benzoic acid] on each surface", "what_changes": "the surface"}, {"series": "Selective deposition: a layer of each inhibitor on bare Mo(110)", "what_changes": "the inhibitor"}], "layer": "a layer of C₇H₅O₂ from PhCOOH, held by O–Mo and C–Mo bonds", "equation": "PhCOOH → C₇H₅O₂* + ½ H₂", "notation": "A star marks what is bound to the surface.", "method": {"slab": "The slab was cut from the bulk crystal, with 4 atomic layers. The lowest 2 are held at the bulk's places. Its pattern was then repeated in a wider cell. For this record DFT relaxed all but the 44 held atoms of the slab's 88 (Mo₈₈), in a periodic cell of 12.96 by 13.34 Å at 117° (1.54 nm²) that is 27.5 Å high.", "dft": "Plane-wave PAW DFT, with a cutoff of 540 eV (around which the plane waves fade out), a 2×2 mesh of k-points shifted from Γ by 0.5 and 0.5 of a step, Gaussian smearing of 0.2 eV and a dipole correction. Each gas is one molecule in a box, at the same cutoff. Structures were converged on r²SCAN+rVV10's own forces, nearly always to 0.04 eV/Å, and to 0.1 unless a doubt says otherwise, by our optimiser, in which a learned potential only chooses the next point. Each energy is then a single point with a search for lower electronic states, magnetic ones included. The values in optB88-vdW, rev-vdW-DF2 and RPBE are such single points on r²SCAN+rVV10's structures, and not those methods' own minima or saddles. RPBE has no dispersion term, so can put a state that dispersion binds, as it does a large adsorbed molecule, far too high.", "form": "Its form is the product of a first reaction on the clean face: scission of its O–H bond. Our rule on r²SCAN+rVV10's rates picked it as the likeliest to last, of the forms that were calculated. The hydrogen that it leaves on the face is taken to go as H₂, with no barrier calculated. The fragment may well go on to lose more, which this layer leaves out.", "search": "Molecules were added one at a time, from 405 starts in all, which the potential PET-MAD (PET-MAD-S 1.6, learned from r²SCAN without spin), with D3(BJ) added, relaxed and ranked. The molecules could change their sites, and evenly spaced starts were tried too. The best were also annealed from 450 K with a second learned potential. At each listed coverage DFT took a few steps from the best few of each search, and relaxed the lowest. A lower packing may exist.", "lower_forms": "In r²SCAN+rVV10, the search for a precursor's reactions on this layer found the cell with 3 molecules 0.26 eV lower. DFT relaxed each such form, in which molecules or protons have moved. The energies below are the lowest forms', but the structures, their other properties and the run times are the first search's. RPBE wasn't run on all those forms, so some energies lack it."}, "known_errors": ["This method's transition states missed our check against measurements: r²SCAN+rVV10 put 18 of 19, mostly of small molecules on silicon and metals, lower against the gas than experiments do, and was off by 0.38 eV on average (76% of their mean size, or 3.7 decades in a rate at 250 °C), and rev-vdW-DF2 by 0.30 eV (59%). A second check judged r²SCAN+rVV10's mean errors by pass marks that we fixed beforehand. Its measurements are mostly of small molecules, and its desorptions mostly of weakly bound ones, near 200 K. The 55 free-energy barriers to desorption from metals were 22% off, mostly too high, which passes, but is no better than guessing one value for all (rev-vdW-DF2 was 30% off, mostly too low, and misses). Without Au and Ag r²SCAN+rVV10's error is 32%, which would miss. The 31 on bare oxides and graphite were 18% off, which passes (rev-vdW-DF2 was 29% off, and misses). The 20 prefactors of desorption were 1.5 decades off, mostly too high, which only just passes, but is no better than guessing one value for all. The 16 free-energy barriers to a first reaction on metals were 26% off, mostly too low, which misses (rev-vdW-DF2 was 26% off, mostly too low, and misses). The 14 free-energy barriers to a layer's decomposition on metals were 51% off, mostly too high, which misses, and is no better than guessing one value for all (rev-vdW-DF2 was 50% off, and misses). The worst was four times too high, in a perfect layer that left its fragments no free site, and 3 more layers gave no value. The 10 chances that a precursor reacts at a collision were 4.2 decades off, too high in 8, which misses, and is no better than guessing one value for all (rev-vdW-DF2 was 4.0 decades off, too high in 8, and misses). About half of those references are our estimates from the dose that saturates a face, whereas the calculation is for its best site. The 12 chances that H₂ or CH₄ reacts at a collision with a metal were 1.6 decades off, too high in 12, which passes (rev-vdW-DF2 was 1.0 decades off, too high in 10, and passes). The 43 full layers' densities were 27% off, which misses. On metals the outcome was right for 42 of 43 molecules that react on heating, and 18 of 27 that leave whole, which misses. Another 5 of its slowest cases hadn't ended. No rate was checked for a precursor of Mo, Ru or Hf, on a native oxide, or for any precursor on a layer.", "Of 30 random early layers that were searched again, twice as hard and from another seed, 28 (nine on conductors) were compared in r²SCAN+rVV10, as the other two had since been given another form. The full layer's count changed in 10 (36%), by one molecule in seven and by two in three, so its density is rough. At the same coverage the mean energy of adding moved by 0.05 eV on average (4% of its mean size), either way. The first molecule's moved by over 0.1 eV in five, and by 0.69 eV (32%) at most.", "Every molecule takes one form, that of the first on the clean face, and counts only if it lies about as close to the face as that. Later reactions, such as further bonds to the face or cross-links, are left out, as are the barriers to adding each molecule. The cell holds a whole number of molecules, so the density comes in steps of 0.65 per nm². A real layer has disorder and gaps that so small a cell can't show.", "Energies are electronic ones, extrapolated to no smearing, with no zero-point, thermal or entropy terms and no spin–orbit coupling. They hold for this slab and coverage, and the slab's size wasn't varied for this case.", "These are calculated steps on ideal slabs, and no forecast of whether or where a film grows, even where the methods agree. A rule that we built on such steps called 22 of 50 published cases of selective deposition rightly (44%), where always saying “no selectivity” gets 25."], "coverages": {"about": "An energy of adding is the equation's, for each molecule that was added since the row before, and is negative where that is favourable. Heights are those of each molecule's top atom above the clean face's four highest heavy atoms. The hidden share and the widest opening (a circle's diameter) are of the molecules' van der Waals spheres, seen from straight above. The spacing is the mean distance to the nearest molecule's foot. Charges are Bader's, for each molecule's largest fragment. All but the energies are r²SCAN+rVV10's.", "in_order": [{"molecules": 0, "per_nm2": 0.0, "dipole_e_Å": 0.1, "work_function_eV": 4.76}, {"molecules": 1, "per_nm2": 0.7, "energy_of_adding_eV": {"r²SCAN+rVV10": -4.79, "rev-vdW-DF2": -4.42, "optB88-vdW": -4.21, "RPBE": -2.2}, "bonds_to_the_face": {"O–Mo": {"for_each_molecule": 2.0, "mean_Å": 2.02}, "C–Mo": {"for_each_molecule": 13.0, "mean_Å": 2.49}}, "heights_Å": [2.8], "spacing_Å": 13.0, "hidden_share": 0.29, "widest_opening_Å": 7.4, "charge_e": -1.99, "dipole_e_Å": 0.37, "work_function_eV": 4.44}, {"molecules": 2, "per_nm2": 1.3, "bonds_to_the_face": {"O–Mo": {"for_each_molecule": 3.0, "mean_Å": 2.18}, "C–Mo": {"for_each_molecule": 12.5, "mean_Å": 2.48}}, "heights_Å": [2.8, 2.8], "spacing_Å": 7.3, "hidden_share": 0.58, "widest_opening_Å": 7.2, "charge_e": -2.06, "dipole_e_Å": 0.62, "work_function_eV": 4.12}, {"molecules": 3, "per_nm2": 2.0, "is": "the full layer", "bonds_to_the_face": {"O–Mo": {"for_each_molecule": 3.0, "mean_Å": 2.2}, "C–Mo": {"for_each_molecule": 12.3, "mean_Å": 2.47}}, "heights_Å": [2.8, 2.8, 2.8], "spacing_Å": 7.3, "hidden_share": 0.86, "widest_opening_Å": 2.1, "charge_e": -2.04, "dipole_e_Å": 0.8, "work_function_eV": 3.89}, {"molecules": 4, "per_nm2": 2.6, "is": "one more than the full layer", "energy_of_adding": "In r²SCAN+rVV10 it's -1.82 eV between the first search's packings, and -1.56 between the lowest forms found. What lowered one of the two cells may lower the other too, so it probably lies between those.", "bonds_to_the_face": {"O–Mo": {"for_each_molecule": 2.8, "mean_Å": 2.19}, "C–Mo": {"for_each_molecule": 9.2, "mean_Å": 2.47}}, "heights_Å": [2.7, 2.8, 2.9, 7.8], "spacing_Å": 4.6, "hidden_share": 0.94, "widest_opening_Å": 1.2, "charge_e": -1.69, "dipole_e_Å": 1.11, "work_function_eV": 3.53}]}, "full_layer": {"criterion": "By our own criterion the layer is full once further molecules would each gain over 2.0 eV less than the first, on average. That is, roughly and within bounds of our own, how much more weakly a molecule could bind and still be taken up and stay at 200 °C.", "molecules": 3, "per_nm2": 2.0, "count_by_each_method_among_the_listed_coverages": {"r²SCAN+rVV10": 3, "rev-vdW-DF2": 3, "optB88-vdW": 3}}, "values": [{"quantity": "the energy of adding the first molecule", "eV": {"r²SCAN+rVV10": -4.79, "rev-vdW-DF2": -4.42, "optB88-vdW": -4.21, "RPBE": -2.2}, "agreement": "The slab's 3 methods with dispersion agree on the sign, and span 0.58 eV, or 12% of r²SCAN+rVV10's value. RPBE, without dispersion, has the same sign as r²SCAN+rVV10."}, {"quantity": "the mean energy of adding a molecule, up to the full layer", "eV": {"r²SCAN+rVV10": -4.8, "rev-vdW-DF2": -4.38, "optB88-vdW": -4.2}, "agreement": "The slab's 3 methods with dispersion agree on the sign, and span 0.60 eV, or 12% of r²SCAN+rVV10's value."}], "notes": ["On a 3×3 mesh of k-points, r²SCAN+rVV10 moves the first molecule's energy by +0.01 eV (0%).", "On a 3×3 mesh of k-points, r²SCAN+rVV10 moves the full layer's mean energy by +0.02 eV (0%)."], "structure": {"about": "The full layer as r²SCAN+rVV10 relaxed it, in Å, without the hydrogens on carbon. The vacuum lies along +z.", "cell_in_the_plane": [[12.96, 0.0], [-6.1, 11.86]], "molecules": ["O 6.43 1.47 14.48; C 6.69 2.78 14.51; O 8.00 3.08 14.43; C 5.70 3.78 14.77; C 4.30 3.41 14.71; C 3.28 4.42 14.82; C 3.62 5.81 14.93; C 4.99 6.19 14.77; C 6.04 5.19 14.67", "O -2.06 5.25 14.73; C -2.47 6.51 14.64; O -3.77 6.79 14.74; C -1.50 7.58 14.76; C -0.07 7.30 14.70; C 0.89 8.36 14.83; C 0.43 9.73 14.65; C -0.97 10.04 14.86; C -1.93 8.98 14.69", "O 6.08 9.25 14.73; C 5.17 10.16 14.63; O 3.89 9.83 14.44; C 5.47 11.56 14.77; C 6.86 11.94 14.88; C 7.17 13.35 14.82; C 6.12 14.34 14.81; C 4.74 13.95 14.91; C 4.41 12.56 14.79"], "atoms_of_the_face_that_they_are_bonded_to": "Mo 6.13 6.49 12.61; Mo 4.19 11.31 12.71; Mo 3.72 8.62 12.61; Mo 3.44 5.96 12.69; Mo 7.93 1.63 12.68; Mo 1.50 10.83 12.53; Mo 1.12 8.10 12.65; Mo 5.67 3.81 12.58; Mo 5.29 1.03 12.64; Mo -1.13 10.25 12.68; Mo -1.53 7.54 12.59; Mo -1.93 4.85 12.72; Mo 3.03 3.25 12.64; Mo 8.76 6.94 12.74; Mo 8.46 4.31 12.62; Mo 0.41 2.68 12.64; Mo 0.09 0.01 12.66; Mo 6.52 9.13 12.68; Mo 10.71 2.12 12.68"}, "run_times": ["search for a layer's packing with the learned potential PET-MAD and D3(BJ), 9 runs (102 to 214 atoms): 328 to 968 s each on 32 vCPUs (AMD EPYC).", "r²SCAN+rVV10 relaxation, with the learned potential PET-MAD choosing the steps, 3 runs (88 to 116 atoms): 124 to 234 s each on 16 vCPUs (AMD EPYC).", "r²SCAN+rVV10 single point, with a search for lower electronic states, 11 runs (88 to 200 atoms): 1,276 to 4,397 s each on 16 vCPUs (AMD EPYC, Intel Xeon).", "anneals by molecular dynamics, and relaxations with a learned potential, and not DFT, 8 runs (102 to 200 atoms): 119 to 179 s each on one shared H100.", "r²SCAN+rVV10 start of a relaxation, with the learned potential PET-MAD choosing the steps, 40 runs (102 to 200 atoms): 213 to 2,694 s each on 16 vCPUs (AMD EPYC, Intel Xeon).", "r²SCAN+rVV10 relaxation of a molecule in the DFT code, with the learned potential PET-MAD choosing the steps, 2 runs (2 to 15 atoms): 11 to 28 s each on 8 vCPUs (AMD EPYC).", "r²SCAN+rVV10 single point of a molecule in the DFT code, with a search for lower electronic states, 2 runs (2 to 15 atoms): 20 to 41 s each on 8 vCPUs (AMD EPYC).", "search for a layer's weakest molecule with the learned potential PET-MAD and D3(BJ) (130 atoms): 28 s on 16 vCPUs (AMD EPYC).", "rev-vdW-DF2 single point, with a search for lower electronic states, 6 runs (88 to 144 atoms): 613 to 2,146 s each on 16 vCPUs (AMD EPYC, Intel Xeon).", "optB88-vdW single point, with a search for lower electronic states, 6 runs (88 to 144 atoms): 584 to 2,368 s each on 16 vCPUs (AMD EPYC, Intel Xeon).", "RPBE single point, with a search for lower electronic states, 6 runs (88 to 144 atoms): 578 to 1,078 s each on 16 vCPUs (AMD EPYC, Intel Xeon).", "rev-vdW-DF2 single point of a molecule in the DFT code, with a search for lower electronic states, 2 runs (2 to 15 atoms): 18 to 83 s each on 8 vCPUs (AMD EPYC, Intel Xeon).", "optB88-vdW single point of a molecule in the DFT code, with a search for lower electronic states, 2 runs (2 to 15 atoms): 16 to 86 s each on 8 vCPUs (AMD EPYC, Intel Xeon).", "RPBE single point of a molecule in the DFT code, with a search for lower electronic states, 2 runs (2 to 15 atoms): 9 to 48 s each on 8 vCPUs (AMD EPYC, Intel Xeon).", "r²SCAN+rVV10 single point, with a search for lower electronic states, 3 runs (88 to 130 atoms): 982 to 1,250 s each on 32 vCPUs (AMD EPYC, Intel Xeon)."]}